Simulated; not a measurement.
{"fragment": "dmbd", "formula": "C6H10", "abbreviations": {"dmbd": "2,3-dimethylbutadiene, C6H10"}, "face": "RuAl(100)", "about": "Part of a network of reactions for the thermal atomic layer deposition of RuAl on itself. The slab was cut from the crystal at rev-vdW-DF2's lattice (a = 2.993 Å), and is 8.8 Å thick, with its lowest 57% of atoms held and Al outermost. In rev-vdW-DF2 it had the lowest surface energy of 8 endings of 5 low-index faces that aren't polar, each in its smallest cell, at chemical potentials midway between those of the film's equilibria with its two neighbouring solids. In rev-vdW-DF2's tests of this slab with Cl, CO and an adatom, a finer k-mesh than the energies' moved an energy of adsorption by up to 0.02 eV (0.9%), a wider cell (where the site was the same) by 0.02 eV (0.9%), and more held layers by 0.02 eV (1.2%), where the percentages are of those energies' mean size.", "method": "Plane-wave PAW DFT. rev-vdW-DF2 made the structures and vibrations, from starts that learned potentials proposed, and r²SCAN+rVV10, optB88-vdW and RPBE are single points on those structures. optB88-vdW is close kin to rev-vdW-DF2, so their agreement shows little, and RPBE has no dispersion, so it binds large fragments too weakly. A star marks what is adsorbed. Each fragment is alone in its cell on a clean face, where a film that grows is crowded and rough. Energies are electronic, with no zero-point energy unless they say so. The slab is Al48Ru36, with its lowest 48 atoms held, in a cell of 1.07 nm² by 27.5 Å, with a dipole correction. Its k-mesh is 2×2 shifted for structures and 3×3 for energies, which are extrapolated from a Gaussian smearing of 0.2 eV. Each energy had a search for lower electronic states. rev-vdW-DF2's also tested for a magnet, and the other methods have spin only where it found one. Free molecules and solids were relaxed in rev-vdW-DF2 too, in cells and meshes of their own, and each method has one cutoff for them and the slab. Atoms count as bonded within 1.22 times the sum of their covalent radii plus 0.1 Å, and hollows of different stacking aren't told apart. Wavenumbers are with the slab held still, so by the reduced mass the stretch of a bond to one of its atoms is too low, by up to about half where that atom is much the lighter.", "search": "The learned potential PET-MAD relaxed 112 starts, which were made by docking it at random sites. It then tried 96 changes to the lowest. Another learned potential relaxed 144 more starts. DFT relaxed 3 of the proposed structures.", "known_errors": ["Against 9 binding energies of H, O and small molecules on Ru, Rh and Ir, derived from measurements, the mean absolute error was 0.33 eV (29% of the mean size) in rev-vdW-DF2, 0.49 (43%) in r²SCAN+rVV10, 0.33 (29%) in optB88-vdW and 0.29 (25%) in RPBE. In rev-vdW-DF2, all of them were too strong. RPBE's error is mostly that of NH₃ and two alkanes, which it binds too weakly or not at all. In rev-vdW-DF2, 7 differences between them of over 0.2 eV (0.61 on average) were 25% off, and 100% had the right sign. So rev-vdW-DF2 missed our pass mark (0.2 eV and 25%, with differences under 50% off and 85% right in sign). Trends between faces are barely tested. No measured case had a halogen, a precursor or a large ligand, or was on Mo or a compound.", "A random 75 early fragments were searched again, about three times as hard and from another seed. In rev-vdW-DF2 that found a state over 0.1 eV lower (3% of a mean formation energy) in 6 of them, by at most 0.8 eV. The larger ones among them had had about 50 to 65 starts on PET-MAD, where later ones have 112."], "adsorption_energy_eV": {"reaction": "dmbd(g) → dmbd*", "rev-vdW-DF2": -2.01, "r²SCAN+rVV10": -1.93, "optB88-vdW": -2.09, "RPBE": -0.9, "range": "1.19 eV, 69% of their mean size (0.16 eV without RPBE)", "signs": "agree"}, "formation_energy_eV": {"reaction": "6 CH4(g) → dmbd* + 7 H2(g)", "rev-vdW-DF2": 3.8, "r²SCAN+rVV10": 4.58, "optB88-vdW": 3.66, "RPBE": 5.61, "range": "1.95 eV, 44% of their mean size (0.92 eV without RPBE)", "signs": "agree"}, "desorption": {"about": "Whole, by detailed balance with an ideal gas, assuming that every collision sticks with no barrier, on 15 sites a nm². It may react sooner. The adsorbate's atoms vibrate harmonically on a rigid slab, with imaginary modes and those under 50 cm⁻¹ raised to that, which understates the entropy of what is loosely bound.", "°C": [200, 300, 400], "rev-vdW-DF2_zero_point_change_on_adsorbing_eV": -0.02, "free_energy_of_adsorption_at_10_Pa_eV": {"rev-vdW-DF2": [-0.65, -0.37, -0.09], "r²SCAN+rVV10": [-0.58, -0.3, -0.02], "optB88-vdW": [-0.74, -0.45, -0.17], "RPBE": [0.45, 0.74, 1.02]}, "log10_rate_constant_per_s": {"rev-vdW-DF2": [-3.0, 0.6, 3.2], "r²SCAN+rVV10": [-2.3, 1.3, 3.7], "optB88-vdW": [-3.9, -0.1, 2.6], "RPBE": [8.8, 10.4, 11.5], "range": [12.7, 10.5, 8.9], "range_without_RPBE": [1.6, 1.4, 1.1]}}, "in_rev-vdW-DF2": {"bonded": "C to 1 Al (×2)", "bonds_to_the_slab_Å": {"C1–Al(s)": [2.07], "C10–Al(s)": [2.07]}, "own_bonds_Å": {"C1–C4": 1.49, "C4–C5": 1.51, "C4–C9": 1.39, "C9–C10": 1.49, "C9–C13": 1.51}, "bader_charge_e": -1.54, "bader_charges_e": {"C1": -0.57, "C4": -0.14, "C5": 0.01, "C9": -0.14, "C10": -0.57, "C13": 0.01}, "work_function_eV": {"clean": 3.36, "with_it": 3.46}, "largest_move_of_a_slab_atom_Å": 0.27, "wavenumbers_cm-1": "74 87 107 160 163 167 174 305 334 355 420 445 486 494 563 612 629 715 864 951 954 974 978 1004 1012 1043 1147 1171 1245 1337 1347 1395 1411 1415 1417 1422 1451 1518 2910 2910 2916 2921 2957 2958 2970 2973 2989 2998", "poses_and_their_eV_above_it_on_the_structures_mesh": [["C to 1 Al (×2)", 0.0], ["C to 1 Al (×2)", 0.36]], "structure_Å": "C1 0.00 0.00 2.26; H2 -0.24 0.90 2.85; H3 1.02 -0.32 2.52; C4 -1.01 -1.06 2.51; C5 -2.34 -0.54 3.02; H6 -3.20 -1.19 2.80; H7 -2.29 -0.41 4.12; H8 -2.55 0.46 2.59; C9 -0.74 -2.43 2.51; C10 0.60 -3.02 2.26; H11 1.42 -2.33 2.52; H12 0.72 -3.94 2.85; C13 -1.76 -3.42 3.02; H14 -1.67 -3.51 4.12; H15 -1.58 -4.42 2.60; H16 -2.81 -3.14 2.81; Al(s) 0.07 0.52 0.25; Al(s) 0.87 -3.48 0.25"}, "run_times": ["a search for a fragment's poses with the learned potential PET-MAD (100 atoms): 578 s on 16 vCPUs (AMD EPYC).", "relaxations with a learned potential, and not DFT (100 atoms): 27 s on one shared H100.", "rev-vdW-DF2 relaxation of a slab, 4 runs (84 to 100 atoms): 28 to 193 s each on 16 vCPUs (AMD EPYC).", "rev-vdW-DF2 single point on a slab, with a search for lower electronic states, 3 runs (84 to 100 atoms): 16 to 285 s each on 16 vCPUs (AMD EPYC).", "r²SCAN+rVV10 single point on a slab, with a search for lower electronic states, 2 runs (84 to 100 atoms): 105 to 168 s each on 16 vCPUs (AMD EPYC, Intel Xeon).", "optB88-vdW single point on a slab, with a search for lower electronic states, 2 runs (84 to 100 atoms): 30 to 61 s each on 16 vCPUs (AMD EPYC).", "RPBE single point on a slab, with a search for lower electronic states, 2 runs (84 to 100 atoms): 25 to 49 s each on 16 vCPUs (AMD EPYC).", "rev-vdW-DF2 force constants of an adsorbate by finite differences in the DFT code, 3 runs (100 atoms): 527 to 632 s each on 16 vCPUs (AMD EPYC)."]}